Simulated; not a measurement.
{"formula": "Ba3V4O13", "space_group": "C2/c", "property": "the electronic and static permittivities, Born charges and optical vibrations at Γ", "method": {"name": "the dielectric response, starting from the crystal as relaxed in r²SCAN", "program": "our DFT code", "run_in": "r²SCAN", "as_run": ["Our DFT code calculated the response to a field and the vibrations at Γ by perturbation theory in r²SCAN, for the relaxed crystal."], "by_quantity": ["birefringence: r²SCAN, of the electrons alone, at long wavelengths; in size", "refractive index: r²SCAN, of the electrons alone, at long wavelengths"], "in_general": "Perturbation theory gives the electronic permittivity and, except in most magnets, the Born charges. Where it can't take the ground state's functional, another stands in. Harmonic vibrations give the ions' part. Against measurements, r²SCAN's electronic permittivity was typically 5% off (HSE06's 2%), at worst 31% high or 66% low, and the top frequency 3%. Across 120 crystals, r²SCAN's static permittivity was typically 4% off below 20, and 21% above. Our DFT code gives the electrons' response and force constants. A repeat uses VASP. Our own scripts take slopes where runs give only forces or Berry phases, impose symmetry and sum rules, find the modes, and apply Gonze and Lee's formulas."}, "notes": ["Our DFT code calculated the response to a field and the vibrations at Γ by perturbation theory in r²SCAN, for the relaxed crystal."], "values": {"electronic_permittivity": 3.32, "static_permittivity": 9.7, "refractive_index": 1.822, "birefringence": 0.054, "lowest_optical_vibration_at_Γ_in_cm⁻¹": 51, "highest_vibration_at_Γ_without_the_longitudinal_shift_in_cm⁻¹": 968, "highest_vibration_at_Γ_with_the_longitudinal_shift_in_cm⁻¹": 986}, "structure": {"cell": {"a": 15.966, "b": 8.878, "c": 10.243, "beta": 111.6}, "sites": [["Ba", "4e", 0, 0.1001, 0.25], ["Ba", "8f", 0.2028, 0.1713, 0.6899], ["V", "8f", 0.0904, 0.1929, -0.0018], ["V", "8f", 0.1108, 0.4769, 0.3646], ["O", "4e", 0, 0.4228, 0.25], ["O", "8f", 0.0198, 0.1585, 0.5459], ["O", "8f", 0.1107, 0.3933, -0.0063], ["O", "8f", 0.1297, 0.096, 0.8914], ["O", "8f", 0.1438, 0.1379, 0.166], ["O", "8f", 0.162, 0.3188, 0.4357], ["O", "8f", 0.1668, 0.4517, 0.7725]], "relaxed_in": "r²SCAN", "starting_structure": "a measured one from the Crystallography Open Database"}, "notes_on_the_results": {"notes": ["Electronic permittivity ε∞, with the ions held: 3.41 along b, and from 3.21 to 3.34 in the plane of a and c, with a mean of 3.32. Well below the gap and above the vibrations, the mean gives a refractive index of 1.822, and the birefringence is 0.054.", "Born charges in e, as means over directions, with their range over an element's sites: Ba +2.70 to +3.03, V +3.32 to +3.71, O −2.08 to −1.53.", "Static permittivity, with the ions free and the cell held: 10.1 along b, and from 8.94 to 10.1 in the plane of a and c, with a mean of 9.73. Of the 6.41 that the ions add to the mean, 0.83 comes from the vibration at 54 cm⁻¹ (kinetic energy 52% O, 27% Ba and 21% V), 0.67 from that at 136 cm⁻¹ (41% Ba, 35% O and 24% V) and 0.58 from that at 111 cm⁻¹ (66% O and 24% V). The polar vibrations' mean frequency, weighted by what each adds and taken over inverse squares, is 96 cm⁻¹.", "Optical vibrations at Γ, without the longitudinal shift, run from 51 to 968 cm⁻¹, and number 117. The lowest one's kinetic energy is 50% O, 31% Ba and 19% V, and the highest one's 82% O and 18% V. With the field that a long polar wave brings, the highest frequency in any direction is 986 cm⁻¹, and that vibration's kinetic energy is 73% O and 27% V."]}, "run_times": {"this_calculation": ["Our DFT code, r²SCAN DFPT Γ-point phonons, permittivity and Born charges with their ground state (40 atoms, 18 k-points, further k-points of its own for the field's response): 1.7 min on 16 vCPUs (AMD EPYC)."]}}